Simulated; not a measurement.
{"formula": "KTl2RhBr6", "space_group": "P2_1/c", "property": "orbital make-up of the electronic states", "method": {"name": "r²SCAN+rVV10, with Löwdin's projections of the states", "program": "our DFT code", "known_error": "In our tests on 61 crystals, our DFT code and VASP agreed within 0.05 eV on a centre and 1 point on a share nine times in ten, but another choice of orbitals often changes a share by 10 to 60% of itself, and typically moves a centre by 0.1 eV, or by 0.3 for an early metal's d and 0.7 for a metal's p."}, "notes": ["Our DFT code projects the states on free atoms' orbitals, made orthogonal by Löwdin's method, and our own script averages over energy, so counts and shares are approximate.", "A shell's centre is the mean energy of the middle 80% of its filled states, over all its element's atoms, and its marks are the means around their 10% and 90% points. Its count includes its share of the bonds, so a formally empty shell has one too.", "Energies are from the valence-band top, and states are counted down to −12 eV, or −17 for K 3p, Tl 6s, Tl 6p and Br 4p. A shell may have gaps between its marks, so its centre is a mean and needn't be a level. Weight in a distant band can pull a mark far out, and the centre too.", "The shares of the highest filled and the lowest empty state are means over any states that are degenerate with them. Those within 0.3 eV can differ, since a flatter band nearby can outweigh that state.", "The rest of the states lies in shells that aren't named, such as most elements' outer s, or in no orbital, as between the atoms. Most metals' empty p shells aren't projected on, so their neighbours' counts and shares take in part of that weight.", "These states are calculated without spin–orbit coupling, which would split Br 4p and Tl 6p.", "The remaining notes are on the crystal's structure and ground state.", "In our tests on compounds of Rh, Ir, Pd, Pt or Au with oxygen or a halogen, the gap in r²SCAN+rVV10 was typically 30 to 50% narrower than HSE06's, which may itself be too wide."], "structure": {"cell": {"a": 7.023, "b": 8.266, "c": 12.402, "beta": 120.86}, "sites": [["K", "2a", 0, 0, 0], ["Tl", "4e", 0.2022, 0.0855, 0.7524], ["Rh", "2d", 0.5, 0, 0.5], ["Br", "4e", 0.1658, 0.1506, 0.4674], ["Br", "4e", 0.2926, 0.7375, 0.4368], ["Br", "4e", 0.395, 0.0507, 0.2781]], "relaxed_in": "r²SCAN+rVV10", "starting_structure": "a calculated one from the Alexandria database"}, "values": {"filled_shells": {"K 3p": {"electrons_per_atom": 6.0, "centre_eV": -13.03, "lower_mark_eV": -13.2, "upper_mark_eV": -13.0}, "Tl 6s": {"electrons_per_atom": 1.9, "centre_eV": -3.78, "lower_mark_eV": -5.1, "upper_mark_eV": -0.6}, "Tl 6p": {"electrons_per_atom": 0.9, "centre_eV": null, "lower_mark_eV": null, "upper_mark_eV": -0.9}, "Rh 4d": {"electrons_per_atom": 7.8, "centre_eV": -2.18, "lower_mark_eV": -4.1, "upper_mark_eV": -0.3}, "Br 4p": {"electrons_per_atom": 5.3, "centre_eV": -2.26, "lower_mark_eV": -4.2, "upper_mark_eV": -0.8}}, "shares_within_0.3_eV_of_the_valence_band_top_percent": {"Br 4p": 47, "Rh 4d": 37, "Tl 6s": 13, "Tl 6p": 2, "the rest": 1}, "shares_within_0.3_eV_of_the_conduction_band_bottom_percent": {"Rh 4d": 47, "Br 4p": 42, "Tl 6p": 4, "Tl 6s": 1, "the rest": 7}, "shares_of_the_highest_filled_state_percent": {"Br 4p": 47, "Rh 4d": 38, "Tl 6s": 12, "Tl 6p": 2, "the rest": 1}, "shares_of_the_lowest_empty_state_percent": {"Rh 4d": 46, "Br 4p": 33, "Tl 6p": 8, "Tl 6s": 1, "the rest": 12}}, "ground_state": {"method": "r²SCAN+rVV10", "program": "our DFT code", "energy_above_hull_meV_per_atom": 39, "magnetic_order": "none"}, "notes_on_the_results": {"notes": ["Part of Tl 6p lies far down, among the s bands, which pull its lower mark down to −14.6 eV, and can pull its centre too, which comes out at −4.36 eV, so neither is given as a value.", "The highest energy at which K 3p holds most of the states is −12.99 eV, and the next band begins 2.70 eV above that."]}, "run_times": {"this_property": ["Our DFT code, r²SCAN+rVV10 single point with density of states (20 atoms, 36 k-points, 336-point k-mesh for the density of states): 76 s on 16 vCPUs (Intel Xeon)."]}}